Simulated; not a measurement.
{"what": "The passage of one Mo atom through monolayer 1H-MoS₂ with two S vacancies, one in each face and as close as they can be, at 4% biaxial tension.", "series": ["Metals through monolayer 1H-MoS₂ with two S vacancies, one in each face and as close as they can be, at 4% biaxial tension (the metal changes)", "Mo through monolayer 1H-MoS₂ with two S vacancies, one in each face and as close as they can be, under biaxial tension (the strain changes)"], "method": "Plane-wave PAW DFT in our DFT code, with a smooth cutoff about 450 eV, Gaussian smearing of 0.01 eV, a dipole correction and a search for lower electronic states at each minimum and top. Structures, and every value that names no other method, are from r²SCAN+rVV10 on Γ alone, at its own lattice constant. The values of HSE06+rVV10, rev-vdW-DF2, RPBE are single points at those structures, and not their own minima or saddles. HSE06's rVV10 has our DFT code's own fitted damping. RPBE has no dispersion. Each value under energies includes the change that r²SCAN+rVV10 gave on a Γ-centred 3×3 k-mesh. The periodic cell is neutral, with one guest, and the sheet free-standing, with no substrate, metal film or field. Energies are static, with no zero-point or thermal terms, and with collinear spin and no spin–orbit coupling.", "search": "The learned potential PET-MAD-S 1.6 proposed the structures: it dropped the atom on up to ten spots of each face (or of one, where they're alike) and put it at 16 random places in the sheet, all within 2.5 Å of the defect's middle, and relaxed 11 ways through, of which 2 had their minima relaxed in DFT. The minima and tops given here were then relaxed in r²SCAN+rVV10, with every atom free and the cell fixed, the tops by a climbing elastic band. The atom was also dropped into the widest channel in r²SCAN+rVV10 itself. The path is the lowest over all those hops, which may be joined through copies by symmetry. Hops that looked far lower than the highest weren't climbed. No path was tried on which the atom stays behind in place of one of the sheet's, so a lower route may exist.", "lab_check": "The barriers are unchecked, as we found no measured one for a metal's passage through a known opening. Against related measurements, mostly on supported sheets or bulk crystals, r²SCAN+rVV10 missed two of our marks. Taking a top under the free atom's energy plus 0.3 eV as passable, it gave 4 of 5 reported outcomes (3 of them inferred with DFT's help), but not the only one that was blocked, Au at bilayer silica. For K on graphene it gave a binding 46% (0.46 eV) stronger, and a height just over 7% lower, than those on graphite, against marks of 25% and 7%. It met our marks on 6 bond lengths in graphene's holes (1.2% off on average; 4 are EXAFS fits of N-doped carbon powders) and on adatoms' sites and magnetism (5 of 6 right, but not Co's site).", "known_errors": "The search can miss a lower path or minimum. A second one, with other random starts and twice the effort, moved 5 of 58 random cases' barriers by over 0.1 eV: one down by 0.4 eV (53%), and four up by 8 to 14%. Another learned potential led DFT to a barrier over 0.1 eV lower in 2 of 27 (by 4 to 5%), and to such a deeper minimum in 1 of 28 (by 7% of its binding). Cells about twice as large moved 10 barriers by 0.05 eV on average (1.5% of their mean, but 45% of the smallest), and their binding energies by up to 7%, though the cases that depend most on the k-mesh weren't among them. In 4 cases VASP, on the same structures, differed by up to 0.02 eV in the barrier (at most 8%) and up to 0.13 eV in the binding energy (29% of that one).", "definitions": "A minimum counts if the guest has pulled none of the sheet's atoms from its place and lies within 3.3 Å of the defect's axis, or else only where no other was found. A landing is the lowest such one that an atom dropped from that side relaxed into, which can lie within the sheet, or at which the proposed paths stopped at over 2.1 Å from the middle on that side, if the way from there has the same top. A barrier is the path's top over that landing, so it leaves out the energy to get away again afterwards. The binding energy is the free atom's and the empty sheet's, less that of the deepest minimum that counts, which needn't lie on the path. A height is over the sheet's middle plane, as that lies about the atom. The solid metal is bcc Mo.", "empty_sheet": {"cell": "Mo27S52", "unstrained_lattice_constant_A": 3.172, "faces_are_alike": true, "widest_straight_channel_radius_to_the_nuclei_A": 1.82, "cell_moment_muB": {"r²SCAN+rVV10": 0.0, "HSE06+rVV10": 0.0, "rev-vdW-DF2": 0.0, "RPBE": 0.0}, "highest_filled_and_lowest_empty_level_from_the_upper_vacuum_eV": {"r²SCAN+rVV10": [-5.85, -5.18], "HSE06+rVV10": [-6.15, -5.05]}, "about": "This is the lowest form that was found from starts near the plain cut. One whose atoms have hopped to other sites could be lower.", "largest_move_as_the_opening_relaxed_A": 0.15}, "free_atom_moment_muB": {"r²SCAN+rVV10": 6.0, "HSE06+rVV10": 6.0, "rev-vdW-DF2": 6.0, "RPBE": 6.0}, "outcome": "In r²SCAN+rVV10 the cell's moment is 2 μB at the upper landing and 0 at the top, so the barrier assumes that the spin changes freely on the way. In r²SCAN+rVV10 the opening holds the atom 3.0 eV more tightly than the perfect sheet does, so getting away costs more than passing.", "energies": {"barrier_from_above_eV": {"r²SCAN+rVV10": 1.29, "HSE06+rVV10": 1.28, "rev-vdW-DF2": 1.08, "RPBE": 1.27}, "binding_energy_eV": {"r²SCAN+rVV10": 4.66, "HSE06+rVV10": 4.92, "rev-vdW-DF2": 5.38, "RPBE": 4.13}, "top_over_the_free_atom_eV": {"r²SCAN+rVV10": -3.29, "HSE06+rVV10": -3.69, "rev-vdW-DF2": -4.06, "RPBE": -2.64}, "top_over_the_deepest_minimum_eV": {"r²SCAN+rVV10": 1.37, "HSE06+rVV10": 1.23, "rev-vdW-DF2": 1.32, "RPBE": 1.49}, "deepest_minimum_over_the_solid_metal_eV": {"r²SCAN+rVV10": 1.33}, "top_over_the_solid_metal_eV": {"r²SCAN+rVV10": 2.7}, "deepest_minimum_over_an_adatom_on_the_perfect_sheet_eV": {"r²SCAN+rVV10": -2.98, "HSE06+rVV10": -3.02, "rev-vdW-DF2": -3.42, "RPBE": -3.03}, "top_over_an_adatom_on_the_perfect_sheet_eV": {"r²SCAN+rVV10": -1.61, "HSE06+rVV10": -1.79, "rev-vdW-DF2": -2.1, "RPBE": -1.54}}, "agreement": {"barrier_from_above": "The 4 functionals span 0.21 eV (16% of r²SCAN+rVV10's value), and agree on the sign.", "binding_energy": "The 4 functionals span 1.25 eV (27% of r²SCAN+rVV10's value), and agree on the sign.", "top_over_the_free_atom": "The 4 functionals span 1.42 eV (43% of r²SCAN+rVV10's value), and agree on the sign."}, "rates": {"about": "log₁₀ of the passages a second of an atom at the upper landing, by Arrhenius's law with an assumed, and not calculated, attempt frequency of 10¹³ per second. It leaves out getting away on the far side, and the atom's leaving by easier ways.", "at_100_C": {"r²SCAN+rVV10": -4.4, "HSE06+rVV10": -4.3, "rev-vdW-DF2": -1.6, "RPBE": -4.2, "spread_in_decades": 2.8}, "at_400_C": {"r²SCAN+rVV10": 3.3, "HSE06+rVV10": 3.4, "rev-vdW-DF2": 4.9, "RPBE": 3.5, "spread_in_decades": 1.6}}, "landing_from_above": {"height_A": 1.34, "nearest_neighbours_A": {"Mo": [2.44, 2.44, 2.44]}, "guest_hirshfeld_moment_muB": 0.25, "guest_bader_charge_e": 0.2, "largest_move_of_a_sheet_atom_A": 0.3, "cell_moment_muB": {"r²SCAN+rVV10": 2.0, "HSE06+rVV10": 2.0, "rev-vdW-DF2": 2.0, "RPBE": 2.0}, "highest_filled_and_lowest_empty_level_from_the_upper_vacuum_eV": {"r²SCAN+rVV10": [-5.53, -5.06], "HSE06+rVV10": [-5.78, -5.03]}}, "deepest_minimum": {"height_A": 1.31, "nearest_neighbours_A": {"Mo": [2.4, 2.4, 2.66], "S": [2.67, 2.68]}, "guest_hirshfeld_moment_muB": 0.0, "guest_bader_charge_e": 0.34, "largest_move_of_a_sheet_atom_A": 0.43, "cell_moment_muB": {"r²SCAN+rVV10": 0.0, "HSE06+rVV10": 0.0, "rev-vdW-DF2": 0.0, "RPBE": 0.0}, "highest_filled_and_lowest_empty_level_from_the_upper_vacuum_eV": {"r²SCAN+rVV10": [-5.67, -5.04], "HSE06+rVV10": [-5.97, -4.96]}}, "top_of_the_path": {"height_A": 0.37, "nearest_neighbours_A": {"Mo": [2.24, 2.24, 2.8, 2.87], "S": [2.76, 2.76]}, "guest_hirshfeld_moment_muB": 0.0, "guest_bader_charge_e": 0.23, "largest_move_of_a_sheet_atom_A": 0.69, "cell_moment_muB": {"r²SCAN+rVV10": 0.0, "HSE06+rVV10": 0.0, "rev-vdW-DF2": 0.0, "RPBE": 0.0}, "highest_filled_and_lowest_empty_level_from_the_upper_vacuum_eV": {"r²SCAN+rVV10": [-5.86, -5.39], "HSE06+rVV10": [-6.16, -5.26]}, "energy_of_bending_the_sheet_alone_eV": 1.89}, "path": {"about": "From above to below, in r²SCAN+rVV10, without the finer mesh. Energies count from the landing from above, and the images' include the smearing's entropy.", "steps": [{"minimum_eV": 0.0, "height_A": 1.34, "nearest_neighbours_A": {"Mo": [2.44, 2.44, 2.44]}}, {"hop": "climbed", "top_eV": 1.28, "images_height_A": [1.34, 1.31, 0.37, -0.37, -1.01, -1.32, -1.34], "images_eV": [0.0, -0.1, 1.28, 1.28, 0.3, 0.15, 0.0], "images_cell_moment_muB": [2.0, 0.0, 0.0, 0.0, 0.0, 2.0, 2.0], "its_dips_relaxed": [{"minimum_eV": -0.1, "height_A": 1.31, "nearest_neighbours_A": {"Mo": [2.4, 2.4, 2.66], "S": [2.67, 2.68]}}]}, {"minimum_eV": 0.0, "height_A": -1.34, "nearest_neighbours_A": {"Mo": [2.44, 2.44, 2.44]}}], "crosses_this_far_from_the_axis_A": 1.0, "higher_paths_tops_eV": [1.62]}, "structures": {"about": "Cartesian positions in Å, from r²SCAN+rVV10, of the guest and of 24 of the sheet's atoms about its way.", "cell": [[14.847, 8.572, 0.0], [-14.847, 8.572, 0.0], [0.0, 0.0, 17.0]], "empty": ["Mo 3.23 -1.87 0.00", "Mo 1.52 0.88 0.00", "S 3.18 0.02 1.52", "S 3.18 0.02 -1.52", "Mo 4.91 0.96 0.00", "Mo -1.52 0.88 0.00", "Mo -3.28 3.77 0.00", "S -1.61 2.75 1.52", "S -1.61 2.75 -1.52", "Mo 0.00 3.73 0.00", "S 1.61 2.75 1.52", "S 1.61 2.75 -1.52", "S 0.00 5.67 1.51", "S 0.00 5.67 -1.51", "Mo 3.28 3.77 0.00", "Mo -3.23 -1.87 0.00", "S -1.57 -2.77 1.52", "S -1.57 -2.77 -1.52", "Mo 0.00 -1.75 0.00", "S 1.57 -2.77 1.52", "S 1.57 -2.77 -1.52", "Mo -4.91 0.96 0.00", "S -3.18 0.02 1.52", "S -3.18 0.02 -1.52"], "landing_from_above": ["Mo 0.00 0.00 1.34", "Mo 3.33 -1.92 0.00", "Mo 1.78 1.03 0.01", "S 3.32 -0.01 1.53", "S 3.32 -0.04 -1.54", "Mo 4.98 0.95 -0.01", "Mo -1.78 1.02 0.01", "Mo -3.31 3.83 -0.01", "S -1.65 2.88 1.53", "S -1.63 2.89 -1.54", "Mo 0.00 3.84 0.00", "S 1.65 2.89 1.53", "S 1.63 2.90 -1.54", "S 0.00 5.74 1.53", "S 0.00 5.74 -1.51", "Mo 3.31 3.84 -0.01", "Mo -3.33 -1.92 0.00", "S -1.67 -2.87 1.53", "S -1.69 -2.86 -1.54", "Mo 0.00 -2.05 0.01", "S 1.67 -2.87 1.53", "S 1.69 -2.86 -1.54", "Mo -4.98 0.95 -0.01", "S -3.33 -0.01 1.53", "S -3.33 -0.04 -1.54"], "deepest_minimum": ["Mo 0.00 0.63 1.29", "Mo 3.36 -1.87 0.00", "Mo 1.93 0.89 -0.11", "S 3.42 0.00 1.50", "S 3.47 -0.10 -1.66", "Mo 5.05 0.93 -0.06", "Mo -1.93 0.89 -0.11", "Mo -3.32 3.78 0.00", "S -1.64 2.73 1.52", "S -1.66 2.84 -1.53", "Mo 0.00 3.76 0.03", "S 1.64 2.73 1.52", "S 1.66 2.84 -1.52", "S 0.00 5.68 1.54", "S 0.00 5.68 -1.48", "Mo 3.32 3.78 0.00", "Mo -3.36 -1.88 -0.01", "S -1.64 -2.74 1.56", "S -1.61 -2.73 -1.46", "Mo 0.00 -1.75 0.10", "S 1.64 -2.74 1.56", "S 1.61 -2.73 -1.46", "Mo -5.05 0.93 -0.06", "S -3.42 0.00 1.49", "S -3.47 -0.10 -1.66"], "top_of_the_path": ["Mo 0.00 0.98 0.39", "Mo 3.38 -1.88 0.00", "Mo 2.21 0.92 0.03", "S 3.61 -0.08 1.61", "S 3.56 -0.07 -1.61", "Mo 5.14 0.90 0.00", "Mo -2.21 0.92 0.02", "Mo -3.33 3.82 0.02", "S -1.70 2.80 1.58", "S -1.68 2.81 -1.47", "Mo 0.00 3.83 0.03", "S 1.70 2.80 1.58", "S 1.68 2.81 -1.47", "S 0.00 5.72 1.53", "S 0.00 5.70 -1.52", "Mo 3.33 3.82 0.02", "Mo -3.38 -1.88 0.00", "S -1.61 -2.73 1.49", "S -1.63 -2.74 -1.51", "Mo 0.00 -1.78 -0.04", "S 1.60 -2.73 1.49", "S 1.63 -2.74 -1.50", "Mo -5.14 0.90 0.00", "S -3.61 -0.08 1.61", "S -3.56 -0.07 -1.62"]}, "run_times": ["relaxation with r²SCAN+rVV10 in our DFT code (3 atoms): 6 s on 8 vCPUs (AMD EPYC).", "starting structures, relaxed by the learned potential PET-MAD-S 1.6 (79 atoms): 63 s on 4 vCPUs (AMD EPYC).", "r²SCAN+rVV10 relaxations in our DFT code, with searches for lower electronic states, 19 runs (79 to 80 atoms): 174 to 1,669 s each on 16 vCPUs (AMD EPYC, Intel Xeon).", "a search for resting places and paths, by the learned potential PET-MAD-S 1.6 (80 atoms): 889 s on 8 vCPUs (AMD EPYC).", "r²SCAN+rVV10 climbing elastic band in our DFT code, with a search for lower electronic states at its top, 2 runs (80 atoms): 1,672 to 3,633 s each on 16 vCPUs (AMD EPYC, Intel Xeon).", "single points in our DFT code, with searches for lower electronic states, by r²SCAN+rVV10, rev-vdW-DF2, RPBE, 5 runs (1 to 80 atoms): 29 to 1,121 s each on 16 vCPUs (AMD EPYC).", "HSE06+rVV10 single point in our DFT code, started from r²SCAN+rVV10's, with searches for lower electronic states, 5 runs (1 to 80 atoms): 16 to 89 s each on one H200.", "single points in our DFT code, with searches for lower electronic states, by r²SCAN+rVV10 (79 atoms): 190 s on 16 vCPUs (AMD EPYC).", "r²SCAN+rVV10 relaxation of the solid metal in our DFT code (1 atoms): 9 s on 8 vCPUs (AMD EPYC)."]}